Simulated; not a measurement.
{"formula": "NiTi3V2(PO4)6", "space_group": "R3", "property": "effective masses", "method": {"name": "r²SCAN+U without spin–orbit coupling or phonons, as the bare bands' conductivity masses, averaged over each edge's carriers at 300 K", "program": "The DFT code and BoltzTraP2 26.3.1"}, "notes": ["A carrier's mass is the harmonic mean over directions.", "The distance to the next band is the least at one k-point, among the states within 0.1 eV of the edge.", "A density-of-states mass is that of one band with both spins which would hold as many carriers.", "The moments are held in their order, which a real crystal may have lost at 300 K. Another order, even of nearly the same energy, can halve or double a heavy mass.", "Values are capped at 50 mₑ. A heavier mass is only rough, and the interpolation's noise can make it far too light.", "These masses can depend strongly on the U, and with the same U two codes differed by a quarter in one of our tests. Real carriers in such a crystal may hop as small polarons, which are left out.", "Coordinates of k are in the reciprocal axes of the conventional cell.", "The remaining notes are on the crystal's structure and ground state.", "In our tests on oxides, the gap in r²SCAN with a U missed measured ones by 0.5 eV on average, and was about as often too wide as too narrow.", "r²SCAN+U can choose the wrong magnetic order, or give one to a crystal that really has none."], "caution": "Some of these results are doubtful; see the notes after them.", "structure": {"cell": {"a": 8.565, "c": 20.625}, "sites": [["Ni", "3a", 0, 0, -0.0009], ["Ti", "3a", 0, 0, 0.2132], ["Ti", "3a", 0, 0, 0.5037], ["Ti", "3a", 0, 0, 0.7162], ["V", "3a", 0, 0, 0.36], ["V", "3a", 0, 0, 0.8589], ["P", "9b", 0.0405, 0.3741, 0.7728], ["P", "9b", 0.0399, 0.6681, 0.2755], ["O", "9b", 0.0018, 0.8097, 0.6698], ["O", "9b", 0.0044, 0.1906, 0.1674], ["O", "9b", 0.0036, 0.2043, 0.0449], ["O", "9b", 0.0184, 0.8365, 0.2824], ["O", "9b", 0.0224, 0.1851, 0.7823], ["O", "9b", 0.159, 0.6908, 0.2166], ["O", "9b", 0.1635, 0.4888, 0.1049], ["O", "9b", 0.1664, 0.6924, 0.5976]], "relaxed_in": "r²SCAN+U (U = 2.4 eV on Ni, 1.4 eV on Ti and 1 eV on V)", "starting_structure": "a calculated one from the Alexandria database"}, "values": {"electron_mass_mₑ": 13, "electron_masses_by_direction_mₑ": {"in the ab plane": 25, "along c": 6.5}, "electron_density_of_states_mass_mₑ": 5.0, "effective_density_of_conduction_states_at_300_K_per_cm3": 2.8e+20, "conduction_bottom_at": "Γ", "distance_to_the_next_conduction_band_of_its_spin_eV": 0.11, "distance_to_the_conduction_bottom_of_the_other_spin_eV": 0.13, "hole_mass_mₑ": "over 50", "hole_masses_by_direction_mₑ": {"in the ab plane": "over 50", "along c": "over 50"}, "hole_density_of_states_mass_mₑ": 22, "effective_density_of_valence_states_at_300_K_per_cm3": 2.6e+21, "valence_top_at": "zone-boundary point k = (0, 0.5, 1)", "distance_to_the_next_valence_band_of_its_spin_eV": 0.0, "distance_to_the_valence_top_of_the_other_spin_eV": 1.85}, "ground_state": {"method": "r²SCAN+U", "program": "dft", "energy_above_hull_meV_per_atom": 28, "magnetic_order": "ferromagnetic", "kind_of_order_is_decided_in_this_method": false}, "notes_on_the_results": {"notes": ["The valence band comes within 0.02 eV of its top at Γ too.", "Holes, whose edge lies at the zone-boundary point k = (0, 0.5, 1): 850 mₑ in the ab plane and 140 along c, with a harmonic mean of 320. Their band comes within 0.02 eV of that edge at Γ, where the gap counts as direct. Their density-of-states mass, that of one band with both spins which would hold as many carriers as all their valleys do, is 22.2 mₑ. At the edge's own wavevector, the next band of its spin lies 0.03 eV lower. Among the states within 0.1 eV of the edge, that vertical distance falls to zero. The other spin's edge lies about 1.85 eV lower.", "The gap of these bands, 0.89 eV, is well under HSE06's, 1.74, but HSE06 can overstate the gaps of such compounds, so either may be the nearer.", "A check of the slopes at some points suggests that the interpolation makes the holes about 8% too heavy.", "The remaining notes are on the crystal's structure and ground state.", "The lowest calculated mixture of competing phases rests on the fitted energy of Ni, with which that metal's compounds are usually off by 0.1 eV for each of its atoms, and seldom by over 0.3. Alloys and other metal-rich compounds of Ni are left out in r²SCAN+U, and one of them might lower the mixture.", "The magnetic order is undecided, since the lowest states are too close to rank with confidence."], "on_the_method": {"known_error": "We have no test on magnets or on bands as narrow as its electrons' and holes', whose masses depend strongly on the functional and the U, and whose real carriers often hop as small polarons."}}, "run_times": {"this_property": ["r²SCAN+U single point with band energies, 4 runs (36 atoms, 98 k-points, spin-polarised): from 70 s (bands at 23 k-points) to 8.8 min (bands at 320 k-points) on 16 vCPUs (AMD EPYC), summing to 18 min.", "BoltzTraP2, band interpolation and Boltzmann transport (36 atoms, 18 bands, 64 irreducible k-points): 6 s on 4 vCPUs (Intel Xeon).", "Together these used 4.8 vCPU-hours."]}}